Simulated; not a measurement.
{"formula": "Nd3Co4Sn13", "space_group": "Pm-3n", "property": "Bader charges", "method": {"name": "r²SCAN, with Bader's analysis of the density", "program": "our DFT code", "known_error": "In our tests on ten compounds of lanthanides with 4f in the core, our DFT code's charge on the lanthanide was 0.03 to 0.08 e higher than VASP's, and no other element's differed by more."}, "notes": ["Sites are numbered by element in the order of the structure's list, and are given only where an element's atoms differ by 0.05 e or more.", "A Bader charge is not an oxidation state: in a salt it's usually smaller, and in an alloy it also counts how the atoms share the space.", "Our own script averages the atoms' charges, and gives any maximum of the density on a bond between two like atoms of a non-metal or metalloid to those atoms.", "Electrons between the atoms, as in an electride, count as an atom's unless the density has a maximum there.", "The values leave out spin–orbit coupling.", "The remaining notes are on the crystal's structure and ground state.", "Nd is calculated as trivalent, with its 4f electrons held in the core, so their moment and levels are left out. Its PAW file is pslibrary's, regenerated with an added f projector that was set by agreement with VASP.", "r²SCAN puts the magnetic metals Cr, Fe and Co too low in energy beside many of their compounds, so one that has been made can seem unstable, most of all where that element is among its competing phases. r²SCAN puts grey tin, the reference for Sn, about 0.1 eV per atom too far below white tin, the metal (against the real difference in Mehl et al., arXiv:2010.07168). So a metal's formation energy can be about 0.1 eV too high for each Sn atom, as our fit to measured intermetallics also finds, with a wide scatter. That changes its energy above the hull only where elemental Sn is a competing phase.", "The ground state's values with spin–orbit coupling are our DFT code's without it, plus the changes that VASP finds in r²SCAN, since our DFT code can't add it with our PAW files that hold 4f electrons in the core."], "values": {"mean_charges_e": {"Nd": 1.45, "Co": -0.55, "Sn": -0.16}, "charges_of_unlike_sites_e": {"Sn1": -0.23, "Sn2": -0.16}, "mean_basin_volumes_Å3": {"Nd": 20.5, "Co": 15.3, "Sn": 24.4}}, "structure": {"cell": {"a": 9.577}, "sites": [["Nd", "6c", 0.25, 0, 0.5], ["Co", "8e", 0.25, 0.25, 0.25], ["Sn", "2a", 0, 0, 0], ["Sn", "24k", 0, 0.1579, 0.3022]], "relaxed_in": "r²SCAN", "starting_structure": "a calculated one from the Materials Project"}, "ground_state": {"method": "r²SCAN", "program": "our DFT code", "energy_above_hull_meV_per_atom": 38, "magnetic_order_without_4f_moments": "none"}, "run_times": {"this_property": ["Our DFT code, r²SCAN single point with Bader charges (40 atoms, 108 k-points): 78 s on 16 vCPUs (Intel Xeon)."]}}